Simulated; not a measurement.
{"formula": "AlTi7N8", "space_group": "Fm-3m", "property": "surface energy and work function", "of": {"face": "(1 0 0)", "terminations": ["Ti4N4, with AlTi3N4 at 2.11 Å beneath it as cut", "AlTi3N4, with Ti4N4 at 2.11 Å beneath it as cut"]}, "method": {"name": "r²SCAN on a slab", "program": "dft", "known_error": "In our r²SCAN tests, work functions were 0.2 eV too low on average and up to 0.7 (37 faces of 16 crystals), and five elements' mean surface energies within 21% of measurement; compounds' are untested."}, "notes": ["The surface stress is rough: in our test on one face of a metal, it went from 0.8 to 1.9 N/m with the mesh and the thickness.", "The slab's two sides differ, so its energy and stress are their means, and any pair of numbers is in the order of the terminations.", "The slab is bare and stoichiometric. A learned potential (PET-OMat) chose its cut and starting positions, from which r²SCAN relaxed it, with its middle held. A reconstruction may have been missed, and no other thickness was tried."], "values": {"mean_surface_energy_J_per_m2": 1.5, "work_function_eV": [2.64, 2.77], "mean_tensile_surface_stress_averaged_over_directions_N_per_m": 4.1, "outer_atoms_move_out_from_slab_middle_A": [{"N": 0.03, "Ti": -0.13}, {"Al": -0.08, "Ti": -0.12, "N": 0.05}]}, "structure": {"cell": {"a": 8.427}, "sites": [["Al", "4a", 0, 0, 0], ["Ti", "4b", 0.5, 0.5, 0.5], ["Ti", "24d", 0, 0.25, 0.25], ["N", "8c", 0.25, 0.25, 0.25], ["N", "24e", 0.2422, 0, 0]], "relaxed_in": "r²SCAN", "starting_structure": "an ordered model of a disordered alloy, made by putting other elements into a structure from the Materials Project or the Crystallography Open Database and relaxing it with the learned potential PET-OMat", "slab": {"atoms": 48, "thickness_A": 12.6, "surface_cell": {"a": 5.96, "b": 5.96, "gamma": 90.0}}}, "ground_state": {"method": "r²SCAN", "program": "dft", "energy_above_hull_meV_per_atom": 72, "magnetic_order": "none"}, "notes_on_the_results": {"notes": ["The cut breaks 33.8 Ti–Ti (2.98 Å), 19.7 Ti–N (2.11 to 2.17 Å), 11.3 Al–Ti (2.98 Å) and 2.8 Al–N (2.04 Å) bonds per nm², for the two new faces together."]}, "run_times": {"this_property": ["The learned potential PET-OMat, first guess at the structure, which DFT may not use (16 atoms): 8 s on 4 vCPUs (Intel Xeon).", "The learned potential PET-OMat, screening and relaxations of candidate slabs, 4 runs: from 44 s (at most 112 atoms, 1 face) to 76 s (at most 112 atoms, 7 faces) on 16 vCPUs, summing to 4.0 min.", "r²SCAN relaxation in a fixed cell, 5 runs (cell with vacuum): from 23 s (48 atoms, 49 k-points, 5 steps) to 3.8 min (80 atoms, 28 k-points, 6 steps) on 16 vCPUs (AMD EPYC), summing to 12 min.", "r²SCAN single point, 6 runs: from 23 s (16 atoms, 1,600 k-points) to 4.1 min (80 atoms, 60 k-points, cell with vacuum) on 16 vCPUs (AMD EPYC), summing to 14 min.", "r²SCAN single point, 2 runs (16 atoms): 58 s (1,400 k-points) and 2.0 min (1,560 k-points) on 4 vCPUs (AMD EPYC).", "Together these used 8.3 vCPU-hours.", "These runs were for 5 cuts of its faces together."]}}